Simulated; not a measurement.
{"formula": "CaNiPdGa2", "space_group": "I-4m2", "property": "relaxed structure and formation energy", "method": {"name": "r²SCAN", "program": "dft", "known_error": "On alloys and other crystals with few anions or none in our tests, it missed measured formation enthalpies by 0.05 eV per atom and volumes by 1.5% on average. Its competing phases and elements may have used any of our builds. Put on one zero, their energies agreed within 0.13 meV per atom in nine of ten, but about one magnetic run in fifty ended in another state."}, "notes": ["A learned potential took the relaxation's first steps, and DFT finished it. No distortion of lower symmetry was looked for, except any that an order of spins or orbitals brings, so the crystal may be unstable against one.", "The hull is built from a list of measured and predicted phases of these elements, in the same method. Most of those were relaxed by a learned potential and then loosely by DFT, which in a few left the potential's cell as it was.", "In our tests the cohesive energies of 22 transition metals missed by 0.4 eV per atom on average, and a compound carries its elements' errors in proportion.", "The states at the Fermi level are averaged over about 0.1 eV.", "Our list of phases has no other structure of this formula, so none was compared."], "structure": {"cell": {"a": 4.064, "c": 10.657}, "sites": [["Ca", "2a", 0, 0, 0], ["Ni", "2c", 0, 0.5, 0.25], ["Pd", "2d", 0, 0.5, 0.75], ["Ga", "4e", 0, 0, 0.3775]], "relaxed_in": "r²SCAN", "before_relaxation": {"source": "a calculated one from the Alexandria database", "space_group": "I-4m2", "cell": {"a": 4.127, "c": 10.687}, "sites": [["Ca", "2a", 0, 0, 0], ["Ni", "2c", 0, 0.5, 0.25], ["Pd", "2d", 0, 0.5, 0.75], ["Ga", "4e", 0, 0, 0.3776]]}}, "values": {"formation_energy_eV_per_atom": -0.576, "energy_above_hull_meV_per_atom": 64, "cohesive_energy_eV_per_atom": 3.88, "band_gap_eV": 0.0, "states_at_fermi_level_per_eV_per_atom": 0.52, "unenhanced_sommerfeld_coefficient_mJ_per_K2_per_mol_of_atoms": 1.22, "density_g_per_cm3": 6.5, "volume_Å3_per_atom": 17.6, "magnetic_order": "none", "dimensions_of_bonding": 3, "is_polar": false, "nearest_neighbours_Å": {"Ni–Ga": 2.44, "Pd–Ga": 2.44, "Ca–Ga": 3.16}, "neighbours": {"Ca": "8 Ga at 3.16 Å, 4 Ni at 3.35 Å and 4 Pd at 3.35 Å", "Ni": "4 Ga at 2.44 Å, 4 Pd at 2.87 Å and 4 Ca at 3.35 Å [distorted cuboctahedron]", "Pd": "4 Ga at 2.44 Å, 4 Ni at 2.87 Å and 4 Ca at 3.35 Å [distorted cuboctahedron]", "Ga": "2 Ni at 2.44 Å, 2 Pd at 2.44 Å, 1 Ga at 2.61 Å and 4 Ca at 3.16 Å"}, "lowest_mixture_of_other_formulas": [{"formula": "CaNi2Ga3", "space_group": "Cmcm", "share_of_atoms": 0.462, "formation_energy_eV_per_atom": -0.514, "structure_is_from": "the Materials Project"}, {"formula": "CaPd3Ga2", "space_group": "Imma", "share_of_atoms": 0.277, "formation_energy_eV_per_atom": -0.818, "structure_is_from": "our own calculations"}, {"formula": "Ca4Pd4Ga3", "space_group": "C2/c", "share_of_atoms": 0.169, "formation_energy_eV_per_atom": -0.79, "structure_is_by_analogy": true}, {"formula": "CaNi3Ga2", "space_group": "P6/mmm", "share_of_atoms": 0.092, "formation_energy_eV_per_atom": -0.461, "structure_is_from": "OQMD"}], "energy_above_that_mixture_meV_per_atom": 64}, "notes_on_the_results": {"notes": ["The formation energy is relative to fcc Ca, ferromagnetic fcc Ni, fcc Pd (ferromagnetic in r²SCAN, unlike the real metal; the moments lower that metal by about 10 meV per Pd atom) and α-Ga.", "No lower state came from starting with parallel or opposed spins. The first, coarse run had moments, which died in the relaxation."]}, "run_times": {"relaxation_and_ground_state": ["The learned potential PET-OMat, first guess at the structure, which DFT may not use (5 atoms): 12 s on 4 vCPUs (AMD EPYC).", "r²SCAN single point, 10 runs: from 7 s (5 atoms, 400 k-points, light settings) to 34 s (10 atoms, 200 k-points, spin-polarised, light settings) on 4 vCPUs (AMD EPYC), summing to 2.4 min.", "r²SCAN single point (10 atoms, 288 k-points, spin-polarised, light settings): 18 s on 16 vCPUs (AMD EPYC).", "r²SCAN relaxation, 2 runs (5 atoms, 512 k-points, spin-polarised, 5 steps): 12 s each on 16 vCPUs (AMD EPYC).", "r²SCAN relaxation (5 atoms, 972 k-points, 5 steps): 20 s on 4 vCPUs (AMD EPYC).", "r²SCAN single point with band energies (5 atoms, 512 k-points, bands at 210 k-points): 23 s on 4 vCPUs (AMD EPYC).", "Together these used 25 vCPU-minutes."]}}